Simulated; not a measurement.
{"formula": "SrRhZn2", "space_group": "Cmcm", "property": "Bader charges", "method": {"name": "r²SCAN, with Bader's analysis of the density", "program": "our DFT code", "known_error": "In our tests on over 100 crystals, our DFT code's and VASP's mean charges of an element differed by 0.01 e in the median, and by about 0.3 e at most, in perchlorates, where our DFT code's match a calculation with all the electrons."}, "notes": ["A Bader charge is not an oxidation state: in a salt it's usually smaller, and in an alloy it also counts how the atoms share the space.", "Our own script averages the atoms' charges, and gives any maximum of the density on a bond between two like atoms of a non-metal or metalloid to those atoms.", "Electrons between the atoms, as in an electride, count as an atom's unless the density has a maximum there."], "caution": "The crystal's structure or ground state is in some doubt; see the notes after the results.", "structure": {"cell": {"a": 4.166, "b": 11.055, "c": 7.356}, "sites": [["Sr", "4c", 0, 0.0527, 0.25], ["Rh", "4c", 0, 0.7743, 0.25], ["Zn", "8f", 0, 0.3221, 0.0642]], "relaxed_in": "r²SCAN", "starting_structure": "a calculated one from the Open Quantum Materials Database"}, "values": {"mean_charges_e": {"Sr": 1.35, "Rh": -1.14, "Zn": -0.1}, "mean_basin_volumes_Å3": {"Sr": 20.4, "Rh": 24.1, "Zn": 20.1}}, "ground_state": {"method": "r²SCAN", "program": "our DFT code", "energy_above_hull_meV_per_atom": 8, "magnetic_order": "none"}, "notes_on_the_results": {"notes": ["The remaining notes are on the crystal's structure and ground state.", "The crystal lies 8 meV per atom above another structure of this formula, one from Alexandria in space group Pnma."]}, "run_times": {"this_property": ["Our DFT code, r²SCAN single point with Bader charges (8 atoms, 540 k-points): 33 s on 4 vCPUs (AMD EPYC)."]}}